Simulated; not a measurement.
{"formula": "Pt3Zn2Al", "space_group": "Cmmm", "property": "orbital make-up of the electronic states", "method": {"name": "r²SCAN, with Löwdin's projections of the states", "program": "our DFT code", "known_error": "In our tests on 61 crystals, our DFT code and VASP agreed within 0.05 eV on a centre and 1 point on a share nine times in ten, but another choice of orbitals often changes a share by 10 to 60% of itself, and typically moves a centre by 0.1 eV, or by 0.3 for an early metal's d and 0.7 for a metal's p."}, "notes": ["Our DFT code projects the states on free atoms' orbitals, made orthogonal by Löwdin's method, and our own script averages over energy, so counts and shares are approximate.", "A shell's centre is the mean energy of the middle 80% of its filled states, over all its element's atoms, and its marks are the means around their 10% and 90% points. Its count includes its share of the bonds, so a formally empty shell has one too.", "In our tests against measurement (in arXiv:1505.05245 and arXiv:2007.11150), r²SCAN put the d states of Zn and Cd 1.6 to 3.2 eV too high.", "Energies are from the Fermi level, and states are counted down to −12 eV, or −17 for Zn 3d and Al 3p. A shell may have gaps between its marks, so its centre is a mean and needn't be a level. Weight in a distant band can pull a mark far out, and the centre too.", "Densities of states are of both spins, and are converged to about 5%, except beside narrow peaks and in dips. Those at the Fermi level are averaged over about 0.1 eV, so beside a steep edge they take in its tail.", "These states are calculated without spin–orbit coupling, which would split Pt 5d."], "caution": "Some of these results are doubtful; see the notes after them.", "structure": {"cell": {"a": 4.014, "b": 12.06, "c": 7.04}, "sites": [["Pt", "4k", 0, 0, 0.2505], ["Pt", "8n", 0, 0.3322, 0.2615], ["Zn", "2b", 0.5, 0, 0], ["Zn", "2c", 0.5, 0, 0.5], ["Zn", "4i", 0, 0.1687, 0], ["Al", "4j", 0, 0.1631, 0.5]], "relaxed_in": "r²SCAN", "starting_structure": "a calculated one from the Alexandria database"}, "values": {"filled_shells": {"Pt 5d": {"electrons_per_atom": 9.2, "centre_eV": -3.99, "lower_mark_eV": -6.6, "upper_mark_eV": -2.1}, "Zn 3d": {"electrons_per_atom": 10.0, "centre_eV": -7.75, "lower_mark_eV": -8.2, "upper_mark_eV": -6.6}, "Al 3p": {"electrons_per_atom": 2.4, "centre_eV": -5.2, "lower_mark_eV": -9.0, "upper_mark_eV": -1.1}}, "states_at_the_fermi_level_per_eV_per_atom": 0.19, "mean_states_per_eV_per_atom_in_ranges_from_the_fermi_level": {"−1.5 to 0 eV": 0.23, "−0.3 to 0 eV": 0.19, "0 to 0.3 eV": 0.2, "0 to 1.5 eV": 0.29}, "shares_at_the_fermi_level_percent": {"Pt 5d": 36, "Al 3p": 20, "Zn 3d": 1, "the rest": 43}, "states_at_the_fermi_level_per_eV_per_atom_of_its_element": {"Pt 5d": 0.14, "Zn 3d": 0.007, "Al 3p": 0.22}}, "ground_state": {"method": "r²SCAN", "program": "our DFT code", "energy_above_hull_meV_per_atom": 4, "magnetic_order": "none"}, "notes_on_the_results": {"notes": ["Within 1.5 eV of the Fermi level the density of states, per eV and atom and averaged over about 0.1 eV, is highest (0.44) at +0.75 eV. Within 1.5 eV of the Fermi level it is lowest (0.19) at −0.25 eV.", "The rest of the states lies in shells that aren't named, such as most elements' outer s, or in no orbital, as between the atoms. At the Fermi level it is so large that the named shells are a poor description. Most metals' empty p shells aren't projected on, so their neighbours' counts and shares take in part of that weight."]}, "run_times": {"this_property": ["Our DFT code, r²SCAN single point with density of states (12 atoms, 405 k-points, 2,890-point k-mesh for the density of states): 42 s on 16 vCPUs (AMD EPYC)."]}}